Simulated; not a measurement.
{"formula": "Tm5Ru2", "space_group": "C2/c", "property": "optical response and colour of a metal", "method": {"name": "r²SCAN", "program": "our DFT code", "known_error": "In our tests on 21 metals, its reflectance near 633 nm missed the measured one by 4 percentage points in the median, but by 19 to 28 in copper, TiN and AuAl₂, and in an earlier test by 38 in VN."}, "notes": ["The spectrum is that of independent particles, without local fields or spin–orbit coupling. The free electrons' damping isn't calculated, but taken as 0.1 eV. The transitions between bands are smeared by 0.1 eV, and their lifetimes, which would smooth peaks and dips, are left out.", "A reflectance is a flat surface's at normal incidence, and the colour is that of its mirror reflection in daylight. They and ε are means over polarisations. The film is free-standing and has that mean ε, and the sunlight is AM1.5G. The sphere is far smaller than the wavelength, and a value for a range is a mean over photon energy.", "The 4f electrons of Tm are held in the core, so every transition from or to them is missing.", "The lowest plasmon is taken as the first energy at which ε₁ rises through zero with an ε₂ under 2, or under 5 if that zero is sharp. The strongest peak of energy loss can lie far higher. Over 8 eV ε₁ often grazes zero, so the plasmon can be many eV wide, and another zero could have counted. Its energy hasn't been tested against measurement.", "The remaining notes are on the crystal's structure and ground state.", "Tm is calculated as trivalent, with its 4f electrons held in the core, so their moment and levels are left out. Its PAW file is pslibrary's, regenerated with an added f projector that was set by agreement with VASP."], "values": {"unscreened_plasma_energy_of_free_electrons_eV": 2.0, "least_unscreened_plasma_energy_over_polarisations_eV": 1.67, "polarisation_of_plasmon_and_onset": "in the direction in which the crystal conducts best", "lowest_plasmon_eV": 12.84, "interband_onset_eV": null, "reflectance_percent": {"450 nm": 54, "550 nm": 53, "633 nm": 52, "650 nm": 53}, "permittivity_at_633_nm": {"ε1": 3.5, "ε2": 21}, "interband_ε2": {"0.5 eV": 71, "0.75 eV": 47, "1 eV": 34, "1.25 eV": 24, "1.5 eV": 21, "2 eV": 21, "3 eV": 17, "5 eV": 5.7}, "colour_CIELAB": {"L*": 78, "a*": 0, "b*": -1, "C*": 1}, "sunlight_absorbed_by_an_opaque_piece_percent": 44, "daylight_through_a_10_nm_film_percent": 22, "width_of_hyperbolic_range_eV": 0.0, "absorption_of_a_small_sphere_in_water_um2_per_um3": {"400 to 700 nm": 13, "700 to 1350 nm": 5.5}, "mean_interband_ε2_from_800_to_2500_nm": 36}, "structure": {"cell": {"a": 15.381, "b": 6.212, "c": 7.165, "beta": 97.32}, "sites": [["Tm", "4e", 0, 0.0795, 0.25], ["Tm", "8f", 0.093, 0.3866, 0.9132], ["Tm", "8f", 0.2167, 0.0753, 0.3162], ["Ru", "8f", 0.1107, 0.2154, 0.5764]], "relaxed_in": "r²SCAN", "starting_structure": "a calculated one from the Materials Project"}, "ground_state": {"method": "r²SCAN", "program": "our DFT code", "energy_above_hull_meV_per_atom": 0, "magnetic_order_without_4f_moments": "none"}, "notes_on_the_results": {"notes": ["The free electrons' plasma energy is 2.00 eV (2.2 along b, 2.1 at 12° from c and 1.7 at 20° from a). The plasmon is given for light polarised in the direction in which the crystal conducts best. That polarisation's ε₁ first rises through zero at 0.62 eV, but with an ε₂ of 55 that is too damped to count as a plasmon. The lowest zero that is sharp, or has little loss, is the plasmon at 12.84 eV.", "For light polarised in the direction in which the crystal conducts best, the ε₂ of the transitions between bands is already over 1 at 0.3 eV, the lowest energy that is looked at, so no onset is given. A clear window, in which it stays under 1 just above the plasmon, is looked for only where the plasmon lies under 5 eV.", "At 633 nm, by axis, ε is −0.99 + 19i along b, 3.3 + 21i at 34° from a and 8.1 + 23i at 26° from c. Depending on the polarisation, the reflectance runs from 51 to 54%, a contrast of 3 points.", "The absorption of a small sphere of it in water has no strong, clear peak between 0.5 and 5 eV, but rises to 94 μm² per μm³ by 5 eV. The sphere's plasmon needs ε₁ near −3.5 and a small ε₂.", "From 0.3 eV, the lowest energy that is looked at, to 0.84 eV, ε₁ is negative for one polarisation and positive for another, and that is the widest of several such stretches. But to count as hyperbolic it has to be larger in size than ε₂ in both, and no such range is 0.05 eV wide. Within that stretch it comes nearest at 0.30 eV, where ε is −28 + 124i along b and 24 + 125i at 44° from c."]}, "run_times": {"this_property": ["Our DFT code, r²SCAN single point with independent-particle optics (14 atoms, 192 k-points, 165 empty bands): 61 min on 16 vCPUs (AMD EPYC)."]}}